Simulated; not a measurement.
{"formula": "LuBiO3", "space_group": "Pnma", "property": "point defect", "of": {"defect": "Zr on Lu's site"}, "method": {"name": "r²SCAN supercell at one k-point, searched from several starting structures in PBEsol, corrected for its size, and set against HSE06's band edges", "program": "VASP 6.6.1, with our DFT code for the band edges and the permittivity, and pydefect 0.10.1 for the correction"}, "notes": ["Charges from +1 to −1 were calculated, in a supercell of 80 atoms whose images lie 11.4 Å apart. There, at one mean-value k-point, away from Γ, VASP relaxed twelve defect structures with PBEsol, and then, with r²SCAN, the best at each charge that the defect held. A relaxation stops, often at its first step in the second functional, once it is predicted to gain under 4 meV more in the first or 8 meV in the second, and that gain is counted. One that runs out of steps may have up to 50 meV left. The size correction (after Kumagai and Oba) uses a static permittivity of 25 to 45 by axis.", "Each charge's spin was chosen at a k-point that splits degenerate levels, and in PBEsol unless another came close there, so a higher one may be the true one. Only the nearest neighbours are listed, so longer bonds may be left out. In such a compound of Bi, HSE06's gap may be too wide as well as too narrow, and the levels' depths err with it. The edges' error also passes into the formation energies of charged states, and of those with a shallow or localised carrier.", "The remaining notes are on the crystal's structure and ground state.", "With spin–orbit coupling a gap in r²SCAN is usually too narrow, so it needn't be nearer the real one than the gap without."], "caution": "Some of these results are doubtful; see the notes after them.", "values": {"host_band_gap_eV": 3.96, "stable_charges": [1, -1], "transition_levels": [{"charges": "+1/-1", "above_valence_band_eV": 2.79, "below_conduction_band_eV": 1.17}], "formation_energy_with_fermi_level_at_valence_band_top_eV": {"+1": -1.46, "0": 1.59, "-1": 4.12}, "formation_energy_with_fermi_level_in_mid_gap_eV": 0.52, "growth_for_these_energies": {"favours_the_defect": "most", "chemical_potentials_from_elements_at_0_K_eV": {"Zr": -7.06, "Lu": -6.44}, "in_equilibrium_with": ["the phases into which the crystal would decompose, in its place", "elemental Bi", "solid Bi₂O₃ from the Materials Project", "solid Lu₂O₃ from the Materials Project", "solid Lu₄Zr₃O₁₂ from the Materials Project"]}, "capture_of_a_carrier": {"charge_before": -1, "captures": "hole", "zero_phonon_line_eV": 2.53, "relaxation_energy_eV": 0.76, "mean_phonon_energy_meV": 44, "huang_rhys_factor": null, "classical_barrier_to_nonradiative_capture_eV": 1.01, "emission_peak_if_radiative_eV": 1.76, "emission_width_at_300_K_eV": 0.52}}, "structure": {"cell": {"a": 6.122, "b": 8.282, "c": 5.683}, "sites": [["Lu", "4a", 0, 0, 0], ["Bi", "4c", 0.0333, 0.25, 0.4878], ["O", "4c", 0.4538, 0.25, 0.639], ["O", "8d", 0.1828, 0.5635, 0.669]], "relaxed_in": "r²SCAN", "starting_structure": "a calculated one from the Open Quantum Materials Database"}, "ground_state": {"method": "r²SCAN", "program": "our DFT code", "energy_above_hull_meV_per_atom": 36, "magnetic_order": "none"}, "notes_on_the_results": {"notes": ["Aligned by the mean electrostatic potential, HSE06's valence-band top lies 0.46 eV below r²SCAN's, and its conduction-band bottom 0.17 eV above r²SCAN's, whose gap is 3.33 eV with the supercell's settings. These values leave out spin–orbit coupling, which narrows the ground state's gap by 0.46 eV. Unless it is said below, a deep level stays put while those edges move, so its depth changes by that edge's shift.", "The level (+1/−1) takes more than one electron at once (negative U), and there the charge 0 lies 0.26 eV higher.", "At a charge of +1, it has 6 O at 2.08 to 2.19 Å, where Lu had 6 O at 2.24 Å. At a charge of −1, it has 6 O at 2.04 to 2.26 Å, where Lu had 6 O at 2.24 Å, and one O atom has moved 1.2 Å off its site.", "These energies put the crystal 36 meV per atom above its competing phases of other formulas, so it is taken as level with them, which narrows the chemical potentials' range or fixes them.", "At a charge of −1 the defect can capture a hole from the valence-band top, which frees 2.53 eV. The atoms then move, by 9.7 amu^½ Å in mass-weighted distance, and give 0.76 eV to phonons, so the emission peaks at 1.76 eV. Of that relaxation, 0.25 eV is the correction for the cell's size, mostly for the ions' polarisation beyond it. The motion and its forces are only those within the cell. By the forces that set off that motion, the phonons' mean energy is 44 meV, and so the Huang–Rhys factor is 17. That makes the band 0.43 eV wide at half its height in the cold, and 0.52 eV at 300 K. The two states' parabolas cross 1.0 eV up, which is the classical barrier to capture without light. Any error in HSE06's gap passes into these energies. This capture is at the level (0/−1), 2.53 eV above the valence-band top and 1.43 eV below the conduction-band bottom. That isn't among the levels above, since the state at a charge of 0 misses being stable by 0.26 eV where it comes nearest. In that state, with one unpaired electron and 63% of the atoms' spin on one Bi, it has 6 O at 2.00 to 2.25 Å, where Lu had 6 O at 2.24 Å. Stiff modes rule the phonons' mean energy, and far softer ones the atoms' motion, so that Huang–Rhys factor can't be trusted. This isn't the light of a transition within Zr's own d or f shells, which wasn't calculated. In our tests in GaN, this method's emission peaks were 0.15 to 0.9 eV too low.", "At a charge of −1 at least one starting structure didn't settle, or rearranged the whole cell, and is left out. Where Zr has a partly filled d or f shell, its levels are less sure, since r²SCAN misplaces such a shell.", "O₂ is taken as no richer than at 1000 K and 1 bar, and all else is at 0 K. With the Fermi level less than 1.46 eV above the valence-band top its energy is below zero, so it would form until it had pushed the Fermi level back.", "Another form of this crystal is 5 meV per atom lower, so this one may be unstable to a distortion that this supercell can't hold.", "The remaining notes are on the crystal's structure and ground state.", "Without spin–orbit coupling, a wide gap in r²SCAN of an oxide of Bi is typically within about 10% of the measured edge of absorption."], "on_the_method": {"known_error": "Twenty donors' levels were 0.15 eV from measured ones on average, but the seven deeper than 0.1 eV were 0.4 off and the worst 1.4; formation energies were 0.5 eV off for Schottky and Frenkel pairs, nearly all in halides, and a like calculation of neutral oxygen vacancies was 0.8 eV off."}}, "run_times": {"this_property": ["Our DFT code, r²SCAN single point (20 atoms, 36 k-points): 10 s on 4 vCPUs (AMD EPYC).", "Our DFT code, HSE06 single point with band energies (20 atoms, 24 k-points, bands at 3 k-points): 95 s on 16 vCPUs (AMD EPYC).", "Our DFT code, r²SCAN single point with band energies (20 atoms, 64 k-points, bands at 4 k-points): 17 s on 4 vCPUs (AMD EPYC).", "Our DFT code, r²SCAN DFPT Γ-point phonons, permittivity and Born charges with their ground state (20 atoms, 36 k-points, further k-points of its own for the field's response): 74 s on 16 vCPUs (AMD EPYC).", "pydefect, finite-size charge corrections, 12 runs: 2 to 4 s each on 4 vCPUs (AMD EPYC), summing to 34 s.", "Its runs, timed or not, include those on the perfect crystal, and any on an element, but not those behind its hull of competing phases."]}}